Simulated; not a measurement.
{"formula": "ZrPtGe", "space_group": "Pnma", "property": "dilute substitutional solute", "of": {"solute": "P"}, "method": {"name": "r²SCAN supercell, relaxed in a fixed cell and corrected for its strain", "program": "dft", "known_error": "In pure non-magnetic metals, plain r²SCAN missed 22 measured heats of solution by 0.13 eV on average and up to 0.5, 32 changes of volume by 0.6 Å³ and up to 3.8, with transition metals' the worst, and 18 bindings with a vacancy by 0.07 eV and up to 0.2, and all three heats at saturation were 0.3 to 0.7 eV too high; no compound was checked."}, "notes": ["One atom of P took the place of one of Ge or Pt or Zr in a supercell of 48 atoms that repeats every 10.2 Å, and the atoms were relaxed in the fixed cell. Each of three unlike sites was calculated.", "The values leave out spin–orbit coupling.", "The remaining notes are on the crystal's structure and ground state.", "A real form can lie above another if it is made at high pressure or temperature. DFT can also misrank two forms, as r²SCAN puts rutile above anatase, and hcp Co above bcc."], "values": {"replaces": "Ge", "heat_of_solution_from_its_element_eV": -1.16, "chemical_potential_of_the_replaced_atom_for_that_heat_from_its_element_eV": -0.78, "heat_of_solution_at_saturation_eV": 0.29, "change_of_volume_Å3_per_solute_atom": -3.6}, "structure": {"cell": {"a": 6.694, "b": 3.987, "c": 7.699}, "sites": [["Zr", "4c", 0.0271, 0.25, 0.1831], ["Pt", "4c", 0.1443, 0.25, 0.5642], ["Ge", "4c", 0.2543, 0.25, 0.8791]], "relaxed_in": "r²SCAN", "starting_structure": "a measured one from the Crystallography Open Database"}, "ground_state": {"method": "r²SCAN", "program": "dft", "energy_above_hull_meV_per_atom": 58, "magnetic_order": "none"}, "notes_on_the_results": {"notes": ["Its heat of solution on Ge is −1.16 eV, counted from black P (space group Cmce; measured enthalpies usually start from red P or else from white P, which lies higher), so dissolving it gives off heat. That is for the growth of the host that favours the solute most, with a chemical potential, counted from the element at 0 K, of −0.78 eV for Ge, in equilibrium with solid ZrPt from the Materials Project. The heat would be 0.79 eV on Pt and 1.93 eV on Zr, in the growth that favours each. So those differences needn't be site preferences. The P prefers the site of Ge to that of Pt by 2.30 eV where the host is grown poorest in Ge, the site of Ge to that of Pt by 1.30 eV where it is poorest in Pt, and the site of Ge to that of Pt by 1.99 eV where it is poorest in Zr. At saturation the heat on Ge is 0.29 eV, with chemical potentials, counted from the elements at 0 K, of −0.86 eV for P and −0.20 eV for Ge, in equilibrium with solid ZrPt₃ from the Materials Project, solid PtGe from the Materials Project and solid ZrP from the Materials Project. The higher the heat at saturation, the less dissolves.", "With the P on Ge, relaxing moves the nearest atoms: 4 Pt by 0.05 Å inwards on average; 5 Zr by 0.03 Å inwards on average. The P ends 0.04 Å off the site, and as nearest neighbours has 4 Pt at 2.45 to 2.67 Å and 5 Zr at 2.75 to 2.86 Å. By the cell's stress and the host's bulk modulus, each atom of P would shrink the crystal by 3.6 Å³, or 21% of a mean atom's volume. This state has no moments, and no run started with one on the solute.", "On Pt the P would change the volume by +5.1 Å³, ends 0.75 Å off the site, and has 1 Ge at 2.30 Å and 4 Zr at 2.63 to 2.73 Å. On Zr it would change the volume by +2.2 Å³, ends 0.84 Å off the site, and has 1 Ge at 2.33 Å and 2 Pt at 2.53 Å.", "No site between the atoms was calculated. Each cell was relaxed again after the P had been pushed 0.3 Å off its place, so that no symmetry could hold it. That gained no more than 0.02 eV. A lower form may still have been missed. Zero-point motion and the entropy of vibrations are left out.", "The remaining notes are on the crystal's structure and ground state.", "The crystal lies 58 meV per atom above another structure of this formula, one built by analogy with a form of TiPtGe, in space group F-43m."]}, "run_times": {"this_property": ["Choice of a supercell: 3 s on 16 vCPUs (AMD EPYC).", "r²SCAN single point, 9 runs: from 16 s (12 atoms, 768 k-points) to 3.7 min (48 atoms, 192 k-points) on 16 vCPUs, summing to 13 min.", "r²SCAN relaxation in a fixed cell, 9 runs (48 atoms, 3×3×3 k-mesh): from 34 s (4 steps) to 80 s (6 steps) on 16 vCPUs, summing to 8.8 min.", "Together these used 5.9 vCPU-hours.", "Its runs, timed or not, include those on the perfect crystal, but not any shared ones behind its elements' energies and its competing phases."]}}